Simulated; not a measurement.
{"formula": "Ca(VO)2(PO4)2·4H2O", "space_group": "P1", "property": "orbital make-up of the electronic states", "method": {"name": "r²SCAN+U (U = 1 eV on V), with Löwdin's projections of the states", "program": "our DFT code", "known_error": "In our tests on eleven compounds of Cr to Ni, VASP's U, which acts on other orbitals than our DFT code's, gave the d states 1 to 9 points more of the valence edge, in one made the lowest empty state another band's, and moved the d states' centre up by up to 0.4 eV and the anion's p down by up to 0.6 in the five where those were compared, while another choice of orbitals often changes a share by 10 to 60% of itself."}, "notes": ["Our DFT code projects the states on free atoms' orbitals, made orthogonal by Löwdin's method, and our own script averages over energy, so counts and shares are approximate.", "A shell's centre is the mean energy of the middle 80% of its filled states, over all its element's atoms, and its marks are the means around their 10% and 90% points. Its count includes its share of the bonds, so a formally empty shell has one too.", "What a shell has below the lowest energy that is counted, as in the 2s bands of N, O and F, is left out, so its count can be short.", "Energies are from the valence-band top, and states are counted down to −12 eV. A shell may have gaps between its marks, so its centre is a mean and needn't be a level. Weight in a distant band can pull a mark far out, and the centre too.", "The U lowers the filled states of the shell that it acts on and raises the empty ones, so these figures depend on its size.", "The shares of the highest filled and the lowest empty state are means over any states that are degenerate with them. Those within 0.3 eV can differ, since a flatter band nearby can outweigh that state.", "The rest of the states lies in shells that aren't named, such as most elements' outer s, or in no orbital, as between the atoms. Most metals' empty p shells aren't projected on, so their neighbours' counts and shares take in part of that weight.", "The empty d shell of Ca is projected on for the shares, and not for the counts.", "The d shell of Ca is wide enough to take in part of the neighbours' states, so its weight in the filled states can be too high.", "The remaining notes are on the crystal's structure and ground state.", "r²SCAN+U can choose the wrong magnetic order, or give one to a crystal that really has none.", "A U can give moments to a compound with one d electron that really has none, as it does the metal SrVO₃, and VO₂, whose ions really pair."], "caution": "The crystal's structure or ground state is in some doubt; see the notes after the results.", "values": {"filled_shells": {"V 3d": {"electrons_per_atom": 3.0, "centre_eV": -3.48, "lower_mark_eV": -6.7, "upper_mark_eV": -0.2}, "H 1s": {"electrons_per_atom": 0.4, "centre_eV": -8.59, "lower_mark_eV": -9.5, "upper_mark_eV": -5.8}, "P 3p": {"electrons_per_atom": 1.0, "centre_eV": -6.57, "lower_mark_eV": -7.5, "upper_mark_eV": -4.0}, "O 2p": {"electrons_per_atom": 5.0, "centre_eV": -4.58, "lower_mark_eV": -8.3, "upper_mark_eV": -2.4}}, "shares_within_0.3_eV_of_the_valence_band_top_percent": {"V 3d": 72, "O 2p": 25, "P 3p": 1, "the rest": 2}, "shares_within_0.3_eV_of_the_conduction_band_bottom_percent": {"V 3d": 71, "O 2p": 24, "Ca 3d": 1, "H 1s": 1, "the rest": 4}, "shares_of_the_highest_filled_state_percent": {"V 3d": 68, "O 2p": 31, "the rest": 1}, "shares_of_the_lowest_empty_state_percent": {"V 3d": 72, "O 2p": 22, "Ca 3d": 1, "the rest": 5}, "other_spins_edge_below_the_valence_band_top_eV": 1.48, "other_spins_edge_above_the_conduction_band_bottom_eV": 0.75, "top_and_bottom_have_opposite_spins": false}, "structure": {"cell": {"a": 6.343, "b": 6.34, "c": 6.6, "alpha": 72.9, "beta": 85.94, "gamma": 89.7}, "sites": [["Ca", "1a", -0.01, -0.0043, -0.0034], ["V", "1a", 0.206, 0.5335, 0.3622], ["V", "1a", 0.6956, 0.9661, 0.5416], ["H", "1a", 0.1087, 0.5596, 0.9425], ["H", "1a", 0.2989, 0.7265, 0.8581], ["H", "1a", 0.3391, 0.2174, 0.0672], ["H", "1a", 0.3481, 0.2858, 0.8155], ["H", "1a", 0.5467, 0.9977, 0.9304], ["H", "1a", 0.6056, 0.7549, 0.0399], ["H", "1a", 0.8198, 0.469, 0.827], ["H", "1a", 0.8355, 0.4012, 0.077], ["P", "1a", 0.1962, 0.0015, 0.4631], ["P", "1a", 0.6968, 0.5018, 0.4464], ["O", "1a", -0.0005, 0.9774, 0.6214], ["O", "1a", 0.1722, 0.8594, 0.3121], ["O", "1a", 0.2017, 0.6625, 0.9832], ["O", "1a", 0.1996, 0.4609, 0.6148], ["O", "1a", 0.2256, 0.2383, 0.3134], ["O", "1a", 0.346, 0.1603, 0.9438], ["O", "1a", 0.3846, 0.9281, 0.5984], ["O", "1a", 0.5178, 0.5759, 0.2946], ["O", "1a", 0.6527, 0.8838, 0.9197], ["O", "1a", 0.6681, 0.2613, 0.5815], ["O", "1a", 0.7057, 0.6364, 0.6066], ["O", "1a", 0.7401, 0.0263, 0.2884], ["O", "1a", 0.8971, 0.3783, 0.9462], ["O", "1a", 0.9004, 0.5401, 0.2961]], "relaxed_in": "r²SCAN+U (U = 1 eV on V)", "starting_structure": "a calculated one from the Materials Project"}, "ground_state": {"method": "r²SCAN+U", "program": "our DFT code", "energy_above_hull_meV_per_atom": 0, "magnetic_order": "ferromagnetic", "kind_of_order_is_decided_in_this_method": false}, "notes_on_the_results": {"notes": ["The remaining notes are on the crystal's structure and ground state.", "The magnetic order is undecided, since the lowest states are too close to rank with confidence.", "The electrons with a U may settle in several states, and this is the lowest that a search found in this cell."]}, "run_times": {"this_property": ["Our DFT code, r²SCAN+U single point with density of states, 2 runs (27 atoms, 4×4×4 k-mesh, 9×9×9 k-mesh for the density of states, spin-polarised): 3.4 to 3.6 min each on 16 vCPUs (AMD EPYC).", "Of these, the runs added for the analysis of the shells (methods run: r²SCAN+U) used 58 vCPU-minutes.", "Of these, the runs added for the analysis of the band edges (methods run: r²SCAN+U) used 54 vCPU-minutes.", "A calculation may also rest on runs that weren't added for it."]}}